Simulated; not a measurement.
{"formula": "RuRhInSn", "space_group": "Pmmm", "property": "relaxed structure and formation energy", "method": {"name": "r²SCAN", "program": "dft", "known_error": "On alloys and other crystals with few anions or none in our tests, it missed measured formation enthalpies by 0.05 eV per atom and volumes by 1.5% on average. Its competing phases and elements may have used any of our builds. Put on one zero, their energies agreed within 0.13 meV per atom in nine of ten, but about one magnetic run in fifty ended in another state."}, "notes": ["A learned potential took the relaxation's first steps, and DFT finished it. No distortion of lower symmetry was looked for, except any that an order of spins or orbitals brings, so the crystal may be unstable against one.", "The values with spin–orbit coupling rest on a further run, with no atom moved. All the others leave it out.", "The hull is built from a list of measured and predicted phases of these elements, in the same method. Most of those were relaxed by a learned potential and then loosely by DFT, which in a few left the potential's cell as it was.", "In our tests the cohesive energies of 22 transition metals missed by 0.4 eV per atom on average, and a compound carries its elements' errors in proportion.", "The states at the Fermi level are averaged over about 0.1 eV.", "Our list of phases has no other structure of this formula, so none was compared.", "r²SCAN puts grey tin, the reference for Sn, about 0.1 eV per atom too far below white tin, the metal (against the real difference in Mehl et al., arXiv:2010.07168). So a metal's formation energy can be about 0.1 eV too high for each Sn atom, as our fit to measured intermetallics also finds, with a wide scatter. That changes its energy above the hull only where elemental Sn is a competing phase."], "structure": {"cell": {"a": 3.241, "b": 4.485, "c": 4.537}, "sites": [["Ru", "1a", 0, 0, 0], ["Rh", "1g", 0, 0.5, 0.5], ["In", "1d", 0.5, 0, 0.5], ["Sn", "1f", 0.5, 0.5, 0]], "relaxed_in": "r²SCAN", "before_relaxation": {"source": "a calculated one from the Alexandria database", "space_group": "Pmmm", "cell": {"a": 3.262, "b": 4.539, "c": 4.587}, "sites": [["Ru", "1a", 0, 0, 0], ["Rh", "1g", 0, 0.5, 0.5], ["In", "1d", 0.5, 0, 0.5], ["Sn", "1f", 0.5, 0.5, 0]]}}, "values": {"formation_energy_eV_per_atom": -0.264, "energy_above_hull_meV_per_atom": 84, "cohesive_energy_eV_per_atom": 4.61, "band_gap_eV": 0.0, "states_at_fermi_level_per_eV_per_atom": 0.4, "unenhanced_sommerfeld_coefficient_mJ_per_K2_per_mol_of_atoms": 0.93, "density_g_per_cm3": 11.02, "volume_Å3_per_atom": 16.49, "magnetic_order": "none", "formation_energy_with_spin_orbit_eV_per_atom": -0.262, "band_gap_with_spin_orbit_eV": 0.0, "states_at_fermi_level_with_spin_orbit_per_eV_per_atom": 0.4, "dimensions_of_bonding": 3, "is_polar": false, "nearest_neighbours_Å": {"Rh–In": 2.77, "Ru–Sn": 2.77}, "neighbours": {"Ru": "4 Sn at 2.77 Å, 4 In at 2.79 Å, 4 Rh at 3.19 Å and 2 Ru at 3.24 Å", "Rh": "4 In at 2.77 Å, 4 Sn at 2.79 Å, 4 Ru at 3.19 Å and 2 Rh at 3.24 Å", "In": "4 Rh at 2.77 Å, 4 Ru at 2.79 Å, 4 Sn at 3.19 Å and 2 In at 3.24 Å", "Sn": "4 Ru at 2.77 Å, 4 Rh at 2.79 Å, 4 In at 3.19 Å and 2 Sn at 3.24 Å"}, "lowest_mixture_of_other_formulas": [{"formula": "Rh3In3Sn4", "space_group": "Im-3m", "share_of_atoms": 0.595, "formation_energy_eV_per_atom": -0.452, "structure_is_from": "our own calculations"}, {"formula": "Ru", "share_of_atoms": 0.25}, {"formula": "Rh5In6", "space_group": "P-3m1", "share_of_atoms": 0.131, "formation_energy_eV_per_atom": -0.512, "structure_is_from": "our own calculations"}, {"formula": "RhSn", "space_group": "Pnma", "share_of_atoms": 0.024, "formation_energy_eV_per_atom": -0.488, "structure_is_by_analogy": true}], "energy_above_that_mixture_meV_per_atom": 84}, "notes_on_the_results": {"notes": ["The formation energy is relative to hcp Ru, fcc Rh, tetragonal In and grey Sn.", "The RhSn in the mixture lies 27 meV per atom below a measured form, which is in space group P2_13 (COD 1538742).", "No lower state came from starting with parallel or opposed spins."]}, "run_times": {"relaxation_and_ground_state": ["The learned potential PET-MAD, first guess at the structure, which DFT may not use (4 atoms): 11 s on 4 vCPUs (AMD EPYC).", "r²SCAN single point, 12 runs: from 5 s (4 atoms, 480 k-points, light settings) to 22 s (8 atoms, 256 k-points, spin-polarised, light settings) on 4 vCPUs, summing to 2.6 min.", "r²SCAN relaxation (4 atoms, 560 k-points, 5 steps): 19 s on 4 vCPUs (Intel Xeon).", "r²SCAN relaxation (4 atoms, 3,146 k-points, 4 steps): 15 s on 16 vCPUs (AMD EPYC).", "r²SCAN single point with band energies (4 atoms, 648 k-points, bands at 518 k-points): 20 s on 4 vCPUs (AMD EPYC).", "r²SCAN single point with density of states (4 atoms, 2,662 k-points): 20 s on 4 vCPUs (AMD EPYC).", "r²SCAN+SOC single point with density of states (4 atoms, 2,662 k-points): 22 s on 16 vCPUs (AMD EPYC).", "Together these used 25 vCPU-minutes."]}}